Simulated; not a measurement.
{"fragment": "CH3CH2CH2CH2", "formula": "C4H9", "face": "TiN(100)", "about": "Part of a network of reactions for the thermal atomic layer deposition of TiN on itself. The slab was cut from the crystal at rev-vdW-DF2's lattice (a = 4.230 Å), and is 6.4 Å thick, with its lowest 50% of atoms held and N and Ti outermost. In rev-vdW-DF2 it had the lowest surface energy of 6 endings with the film's own formula, of 6 low-index faces that aren't polar, each in its smallest cell. In rev-vdW-DF2's tests of this slab with Cl, CO and an adatom, a finer k-mesh than the energies' moved an energy of adsorption by up to 0.03 eV (1.4%), a wider cell (where the site was the same) by 0.010 eV (0.5%), and more held layers by 0.12 eV (6.2%), where the percentages are of those energies' mean size. Its low work function can bring the program's warning of density in the vacuum, but 7.5 Å more vacuum moved the energies of NH₃, NH₂ and Br by under 0.001 eV (0.1% of their binding). Vibrations are taken on a rigid slab, so by the reduced mass the stretch of a bond to one of its N, other than H's, can be a quarter or more too low.", "method": "Plane-wave PAW DFT. rev-vdW-DF2 made the structures and vibrations, from starts that learned potentials proposed, and r²SCAN+rVV10, optB88-vdW and RPBE are single points on those structures. optB88-vdW is close kin to rev-vdW-DF2, so their agreement shows little, and RPBE has no dispersion, so it binds large fragments too weakly. A star marks what is adsorbed. Each fragment is alone in its cell on a clean face, where a film that grows is crowded and rough. Energies are electronic, with no zero-point energy unless they say so. The slab is Ti48N48, with its lowest 48 atoms held, in a cell of 1.07 nm² by 25 Å, with a dipole correction. Its k-mesh is 2×2 shifted for structures and 3×3 for energies, which are extrapolated from a Gaussian smearing of 0.2 eV. Each energy had a search for lower electronic states. rev-vdW-DF2's also tested for a magnet, and the other methods have spin only where it found one. Free molecules and solids were relaxed in rev-vdW-DF2 too, in cells and meshes of their own, and each method has one cutoff for them and the slab. Atoms count as bonded within 1.22 times the sum of their covalent radii plus 0.1 Å, and hollows of different stacking aren't told apart. Wavenumbers are with the slab held still, so by the reduced mass the stretch of a bond to one of its atoms is too low, by up to about half where that atom is much the lighter.", "search": "The learned potential PET-MAD relaxed 112 starts, which were made by docking it at random sites. It then tried 64 changes to the lowest. Another learned potential relaxed 144 more starts. DFT relaxed 5 of the proposed structures.", "known_errors": ["Against 9 binding energies of H, O and small molecules on Ru, Rh and Ir, derived from measurements, the mean absolute error was 0.33 eV (29% of the mean size) in rev-vdW-DF2, 0.49 (43%) in r²SCAN+rVV10, 0.33 (29%) in optB88-vdW and 0.29 (25%) in RPBE. In rev-vdW-DF2, all of them were too strong. RPBE's error is mostly that of NH₃ and two alkanes, which it binds too weakly or not at all. In rev-vdW-DF2, 7 differences between them of over 0.2 eV (0.61 on average) were 25% off, and 100% had the right sign. So rev-vdW-DF2 missed our pass mark (0.2 eV and 25%, with differences under 50% off and 85% right in sign). Trends between faces are barely tested. No measured case had a halogen, a precursor or a large ligand, or was on Mo or a compound.", "A random 75 early fragments were searched again, about three times as hard and from another seed. In rev-vdW-DF2 that found a state over 0.1 eV lower (3% of a mean formation energy) in 6 of them, by at most 0.8 eV. The larger ones among them had had about 50 to 65 starts on PET-MAD, where later ones have 112."], "formation_energy_eV": {"reaction": "4 CH4(g) → CH3CH2CH2CH2* + 3.5 H2(g)", "rev-vdW-DF2": 2.36, "r²SCAN+rVV10": 2.42, "optB88-vdW": 2.19, "RPBE": 3.64, "range": "1.45 eV, 55% of their mean size (0.23 eV without RPBE)", "signs": "agree"}, "in_rev-vdW-DF2": {"bonded": "C to 1 Ti", "bonds_to_the_slab_Å": {"C1–Ti(s)": [2.21]}, "own_bonds_Å": {"C1–C4": 1.53, "C4–C7": 1.53, "C7–C10": 1.52}, "bader_charge_e": -0.54, "bader_charges_e": {"C1": -0.34, "C4": 0.06, "C7": 0.07, "C10": 0.03}, "work_function_eV": {"clean": 3.17, "with_it": 3.39}, "d_band_centre_of_the_bonded_atoms_when_clean_eV": 0.79, "largest_move_of_a_slab_atom_Å": 0.25, "wavenumbers_cm-1": "30 74 91 108 189 210 242 296 380 422 537 695 816 837 953 977 999 1045 1096 1145 1197 1222 1265 1310 1351 1380 1398 1421 1423 1448 2780 2837 2867 2877 2885 2923 2943 2969 3005", "structure_Å": "C1 0.00 0.00 2.30; H2 -0.90 0.59 2.54; H3 0.86 0.56 2.72; C4 -0.08 -1.38 2.95; H5 -0.75 -2.05 2.37; H6 -0.54 -1.34 3.96; C7 1.28 -2.07 3.09; H8 1.84 -1.61 3.93; H9 1.89 -1.84 2.19; C10 1.20 -3.58 3.27; H11 2.19 -4.05 3.32; H12 0.65 -4.05 2.43; H13 0.64 -3.84 4.18; Ti(s) 0.11 0.04 0.10"}, "run_times": ["a search for a fragment's poses with the learned potential PET-MAD (109 atoms): 593 s on 16 vCPUs (Intel Xeon).", "relaxations with a learned potential, and not DFT (109 atoms): 22 s on one shared H100.", "rev-vdW-DF2 relaxation of a slab, 6 runs (96 to 109 atoms): 72 to 438 s each on 16 vCPUs (AMD EPYC, Intel Xeon).", "rev-vdW-DF2 single point on a slab, with a search for lower electronic states, 3 runs (96 to 109 atoms): 53 to 491 s each on 16 vCPUs (AMD EPYC, Intel Xeon).", "r²SCAN+rVV10 single point on a slab, with a search for lower electronic states, 2 runs (96 to 109 atoms): 141 to 191 s each on 16 vCPUs (AMD EPYC).", "optB88-vdW single point on a slab, with a search for lower electronic states, 2 runs (96 to 109 atoms): 53 to 61 s each on 16 vCPUs (AMD EPYC).", "RPBE single point on a slab, with a search for lower electronic states, 2 runs (96 to 109 atoms): 59 to 125 s each on 16 vCPUs (AMD EPYC, Intel Xeon).", "rev-vdW-DF2 force constants of an adsorbate by finite differences in the DFT code, 3 runs (109 atoms): 429 to 1,392 s each on 16 vCPUs (AMD EPYC, Intel Xeon)."]}